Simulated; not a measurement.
{"formula": "NiP2S6", "space_group": "C2", "property": "band gap", "method": {"name": "HSE06, without phonons or spin–orbit coupling, but for the values that name the coupling", "program": "dft", "known_error": "In our tests on eight compounds of Cr, Fe, Co or Ni without moments, HSE06's gap was always wider than the measured one, by 0.5 to 2.3 eV, about as much as it lay above plain r²SCAN's."}, "notes": ["HSE06's band edges were sought on its k-mesh, at points where the ground state's bands lie at or near their edges, and where its own levels pointed to a narrower gap. So a place that symmetry doesn't fix is usually taken from those bands, and is only rough.", "Coordinates of k are in the reciprocal axes of the conventional cell."], "structure": {"cell": {"a": 5.728, "b": 9.926, "c": 6.596, "beta": 106.27}, "sites": [["Ni", "2a", 0, 0, 0], ["P", "4c", 0.0551, 0.3331, 0.1691], ["S", "4c", 0.2288, 0.1539, 0.2425], ["S", "4c", 0.2325, 0.8471, 0.24], ["S", "4c", 0.23, 0.9988, 0.7608]], "relaxed_in": "r²SCAN+rVV10", "starting_structure": "a calculated one from the Alexandria database"}, "values": {"band_gap_eV": 0.99, "gap_type": "indirect", "valence_top_at": "near k = (0.28, 1, 0.23)", "conduction_bottom_at": "near k = (0.34, 0.02, −0.25)", "least_direct_gap_eV": 1.1, "least_direct_gap_at": "near k = (0.2, 1, 0.37)", "band_gap_with_spin_orbit_eV": 0.98}, "ground_state": {"method": "r²SCAN+rVV10", "program": "dft", "energy_above_hull_meV_per_atom": 104, "band_gap_eV": 0.38, "magnetic_order": "none"}, "notes_on_the_results": {"notes": ["The gap with spin–orbit coupling is HSE06's, less the 0.01 eV that the coupling takes from the gap in r²SCAN on this structure."]}, "run_times": {"this_property": ["HSE06 single point with band energies (9 atoms, 100 k-points, bands at 10 k-points): 25 s on 16 vCPUs (AMD EPYC).", "HSE06 single point (9 atoms, 100 k-points): 15 s on 16 vCPUs (AMD EPYC).", "r²SCAN single point, 2 runs (9 atoms): 8 s (48 k-points) and 19 s (245 k-points) on 4 vCPUs (AMD EPYC).", "r²SCAN single point with band energies (9 atoms, 180 k-points, bands at 207 k-points): 7 s on 16 vCPUs (AMD EPYC).", "r²SCAN single point with band energies, 2 runs (9 atoms, 180 k-points): 18 s (bands at 30 k-points) and 19 s (bands at 54 k-points) on 4 vCPUs (AMD EPYC).", "r²SCAN+SOC single point with band energies (9 atoms, 100 k-points, with a search for the band edges over many further k-points): 27 s on 16 vCPUs (AMD EPYC).", "Together these used 24 vCPU-minutes.", "Of these, the runs added for a study of the band edges with spin–orbit coupling (methods run: r²SCAN, r²SCAN+SOC) used 13 vCPU-minutes.", "A calculation may also rest on runs that weren't added for it."]}}